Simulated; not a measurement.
{"formula": "Sr10N5Br4Cl", "space_group": "R-3m", "property": "refractive index and optical absorption", "method": {"name": "r²SCAN by independent particles, moved to HSE06's gap, without excitons, local fields, phonons or spin–orbit coupling", "program": "dft", "known_error": "In our tests on 54 crystals with direct gaps over 1.2 eV, it missed the refractive index measured below the gap by 3% on average, while Abbe numbers were about a quarter too high, and absorption near the edge was often only half the measured."}, "notes": ["The onsets share the error of HSE06's gap. In our tests on 150 semiconductors to which it gave 1 to 4 eV, HSE06 missed the measured gap by 0.3 eV on average, and was up to about 1 eV too narrow in ionic ones.", "Coordinates of k are in the reciprocal axes of the conventional cell.", "The remaining notes are on the crystal's structure and ground state.", "The gap in r²SCAN is typically 20 to 30% too narrow, by our tests."], "structure": {"cell": {"a": 3.924, "c": 109.039}, "sites": [["Sr", "6c", 0, 0, 0.0551], ["Sr", "6c", 0, 0, 0.1468], ["Sr", "6c", 0, 0, 0.2538], ["Sr", "6c", 0, 0, 0.3456], ["Sr", "6c", 0, 0, 0.4557], ["N", "3a", 0, 0, 0], ["N", "6c", 0, 0, 0.1987], ["N", "6c", 0, 0, 0.4006], ["Br", "6c", 0, 0, 0.1009], ["Br", "6c", 0, 0, 0.2997], ["Cl", "3b", 0, 0, 0.5]], "relaxed_in": "r²SCAN", "starting_structure": "a guess, made by putting other elements into another crystal's structure, and relaxing or resizing it with learned potentials"}, "values": {"refractive_index_at_long_wavelengths": 2.09, "electronic_permittivity": 4.36, "refractive_index_at_589_nm": 2.2, "refractive_index_at_589_nm_by_polarisation": {"across c": 2.19, "along c": 2.21}, "birefringence_at_long_wavelengths": 0.02, "birefringence_at_589_nm": 0.02, "abbe_number": 11, "onset_of_direct_absorption_at_1_per_μm_eV": 2.95, "onset_above_band_gap_eV": 0.04, "onset_of_direct_absorption_at_10_per_μm_eV": 3.65, "direct_absorption_at_589_nm_per_μm": 0, "efficiency_of_an_ideal_solar_cell_0.5_μm_thick_by_direct_absorption_percent": 5.0}, "ground_state": {"method": "r²SCAN", "program": "dft", "energy_above_hull_meV_per_atom": 0, "magnetic_order": "none"}, "notes_on_the_results": {"notes": ["Every transition is moved up by 0.67 eV, which makes the least direct gap 2.94 eV, as in HSE06. The band gap in HSE06 is 2.91 eV, and without phonons nothing is absorbed between the two. The calculated cell is nearly 5 copies of a smaller one, whose bands it folds together, so the least direct gap here may be an indirect gap of that smaller cell.", "The transition across r²SCAN's least direct gap, at the zone-boundary point k = (0, 0.5, 1) in this cell's folded zone, is weak: its Kane energy 2|p|²/m is 0.51 eV, as a mean over polarisations (0.54 across c and 0.45 along c). That is summed over the 10 transitions within about 0.03 eV of the lowest. The first transition at that point whose mean Kane energy is 1 eV or more lies 1.05 eV higher.", "The polarisations' onsets lie close together: their spread, from where one reaches 1 per μm to where all do, is 0.01 eV.", "Up to 10 eV, the mean ε₂, smoothed by 0.1 eV, has peaks of 4.7 at 4.8 eV, 3.4 at 6.4 eV, 4.4 at 8.4 eV and 5.4 at 9.7 eV.", "Sunlight (AM1.5G) offers 2.4 mA/cm² above the band gap of 2.91 eV, of which a film 500 nm thick on a mirror, with no reflection at its front, absorbs 2.1. With only the radiative loss of a perfect absorber with that gap, a film's efficiency would be 5.0%."]}, "run_times": {"this_property": ["HSE06 single point with band energies (20 atoms, 49 k-points, bands at 3 k-points): 33 s on 16 vCPUs (AMD EPYC).", "r²SCAN single point with independent-particle optics (20 atoms, 49 k-points, 219 bands, k·p interpolation between the k-points): 87 s on 4 vCPUs (AMD EPYC).", "r²SCAN single point with independent-particle optics (20 atoms, 49 k-points, 1 k-point for the optics, 85 empty bands): 32 s on 4 vCPUs (Intel Xeon).", "Together these used 17 vCPU-minutes."]}}